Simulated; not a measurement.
{"formula": "Ba3Cu2Sb4", "space_group": "C2/m", "property": "electric field gradients and quadrupole couplings", "method": {"name": "r²SCAN+rVV10", "program": "dft", "known_error": "In our tests on 74 crystals, 83 quadrupole couplings of various elements lay typically 10% from the measured ones, and within 25% four times in five, though small ones can be far off."}, "notes": ["The gradients are for atoms at rest. Vzz is the tensor's principal value of largest size. A coupling is the size of eQVzz/h, for the isotope's tabulated quadrupole moment Q (Stone, IAEA, INDC(NDS)-0833, 2021). A site's number counts its element's sites in the structure's order.", "Spin–orbit coupling is left out, which can move the gradients at and beside Sb. In our tests it moved some heavy elements' by next to nothing, and Bi's in Bi₂Se₃ by over half."], "caution": "Some of these results are doubtful; see the notes after them.", "structure": {"cell": {"a": 17.814, "b": 4.592, "c": 7.736, "beta": 112.99}, "sites": [["Ba", "2a", 0, 0, 0], ["Ba", "4i", 0.1465, 0, 0.6037], ["Cu", "4i", 0.3403, 0, 0.0512], ["Sb", "4i", 0.2066, 0, 0.1276], ["Sb", "4i", 0.4904, 0, 0.3123]], "relaxed_in": "r²SCAN+rVV10", "starting_structure": "a calculated one from the Open Quantum Materials Database"}, "values": {"sites": {"Ba1": {"Vzz_1e21_V_per_m2": -7.36, "asymmetry": 0.33, "isotope": "137Ba", "quadrupole_coupling_size_MHz": 42.0, "highest_NQR_line_MHz": 21.4}, "Ba2": {"Vzz_1e21_V_per_m2": 5.44, "asymmetry": 0.26, "isotope": "137Ba", "quadrupole_coupling_size_MHz": 31.0, "highest_NQR_line_MHz": 15.7}, "Cu": {"Vzz_1e21_V_per_m2": -2.22, "asymmetry": 0.94, "Vzz_axis": "at 62° to its shortest bond (to Sb)", "isotope": "63Cu", "quadrupole_coupling_size_MHz": 11.8, "highest_NQR_line_MHz": 6.72}, "Sb1": {"Vzz_1e21_V_per_m2": -22.8, "asymmetry": 0.67, "isotope": "121Sb", "quadrupole_coupling_size_MHz": 299, "highest_NQR_line_MHz": 83.6}, "Sb2": {"Vzz_1e21_V_per_m2": 33.5, "asymmetry": 0.11, "isotope": "121Sb", "quadrupole_coupling_size_MHz": 440, "highest_NQR_line_MHz": 132}}}, "ground_state": {"method": "r²SCAN+rVV10", "program": "dft", "energy_above_hull_meV_per_atom": 89, "magnetic_order": "none"}, "notes_on_the_results": {"notes": ["By Löwdin's projections, Cu's d orbitals hold 9.74 electrons, and dxy + dx²−y² − (dxz + dyz)/2 − dz² is −0.04, with z along the axis of Vzz. These counts move charge from anions to cations, so they compare only between sites with like neighbours, and to about 0.03 electron. A positive imbalance makes Vzz more positive, but uneven p orbitals, which aren't counted, often outweigh it.", "At Ba1, Ba2, Sb1 and Sb2, a coarser mesh of k-points may change the gradient by up to a quarter, or by 0.04 × 10²¹ V/m² where it is small.", "Where the asymmetry is near 1, Vzz's sign and axis say little.", "The remaining notes are on the crystal's structure and ground state.", "Another structure of this formula, one from Alexandria in space group C2/m too but with its atoms arranged differently, lies 50 meV per atom below the crystal."]}, "run_times": {"this_property": ["r²SCAN+rVV10 single point with electric field gradients, 2 runs (9 atoms): 36 s (648 k-points) and 55 s (1,536 k-points) on 16 vCPUs (Intel Xeon).", "r²SCAN+rVV10 single point (9 atoms, 405 k-points): 33 s on 16 vCPUs (Intel Xeon).", "Together these used 33 vCPU-minutes."]}}